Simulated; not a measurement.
{"formula": "LaAgAuIn", "space_group": "F-43m", "property": "plasma frequency and Fermi velocity", "method": {"name": "r²SCAN", "program": "The DFT code and BoltzTraP2 26.3.1", "known_error": "In our tests on 28 metals, its plasma frequencies missed the measured ones by 13% in the median and were mostly too high, most of all in the magnets Fe and FeSn, at 1.7 and 2.6 times the measured."}, "notes": ["BoltzTraP2 interpolated the bands from 511 irreducible k-points. The sums over the Fermi surface are at 300 K, without spin–orbit coupling. The plasma frequency is Drude's, unscreened. All electrons are taken to have one mean free path λ, which isn't calculated. Correlations that make electrons heavier are left out."], "values": {"plasma_frequency_eV": 4.54, "rms_fermi_velocity_1e5_m_per_s": 7.06, "resistivity_times_mean_free_path_1e-16_ohm_m2": 17.5}, "structure": {"cell": {"a": 7.192}, "sites": [["La", "4a", 0, 0, 0], ["Ag", "4c", 0.25, 0.25, 0.25], ["Au", "4d", 0.75, 0.75, 0.75], ["In", "4b", 0.5, 0.5, 0.5]], "relaxed_in": "r²SCAN", "starting_structure": "a calculated one from the Open Quantum Materials Database"}, "ground_state": {"method": "r²SCAN", "program": "dft", "energy_above_hull_meV_per_atom": 61, "magnetic_order": "none"}, "notes_on_the_results": {"notes": ["On their own k-mesh, these sums have 0.37 states per eV and atom at the Fermi level."]}, "run_times": {"this_property": ["r²SCAN single point with band energies, 7 runs (4 atoms, 8×8×8 k-mesh): from 8 s (bands at 35 k-points) to 31 s (bands at 320 k-points) on 4 vCPUs, summing to 2.4 min.", "BoltzTraP2, band interpolation and Boltzmann transport, 4 runs (4 atoms, 4 bands): from 8 s (35 irreducible k-points) to 13 s (511 irreducible k-points) on 4 vCPUs (AMD EPYC), summing to 38 s.", "Together these used 12 vCPU-minutes."]}}